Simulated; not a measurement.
{"formula": "NaSr3TaO6", "space_group": "R-3c", "property": "band gap under pressure", "method": {"name": "r²SCAN, from cells of slightly less and more volume with the shape and atoms relaxed, at 0 K", "program": "dft", "known_error": "In our tests of r²SCAN on nine mostly stiff crystals without moments, the gap's dE/d ln V was on average 1.0 eV from the measured one and its dE/dP 7 meV per GPa, though a soft crystal's error per GPa can be many times that."}, "notes": ["The slopes leave out spin–orbit coupling, which can change them.", "The remaining notes are on the crystal's structure and ground state.", "In a wide-gap oxide of Ti, V, Nb, Ta, Mo or W, the gap in r²SCAN is typically 0 to 15% below the measured edge of absorption, by our tests."], "caution": "Some of these results are doubtful; see the notes after them.", "structure": {"cell": {"a": 9.789, "c": 11.582}, "sites": [["Na", "6a", 0, 0, 0.25], ["Sr", "18e", 0.3509, 0, 0.25], ["Ta", "6b", 0, 0, 0], ["O", "36f", 0.0257, 0.1789, 0.4006]], "relaxed_in": "r²SCAN", "starting_structure": "a calculated one from the Materials Project"}, "values": {"gap_slope_with_pressure_meV_per_GPa": 8.4, "gap_slope_with_log_volume_eV": -0.86, "least_direct_gap_slope_with_log_volume_eV": -0.86, "hydrostatic_bulk_modulus_GPa": 102}, "ground_state": {"method": "r²SCAN", "program": "dft", "energy_above_hull_meV_per_atom": 0, "band_gap_eV": 4.4, "band_gap_with_spin_orbit_eV": 4.38, "magnetic_order": "none"}, "notes_on_the_results": {"notes": ["With 2% less and more volume (steps of 0.02 in ln V), and the shape and atoms relaxed, the pressure changes by +2.13 and −1.94 GPa, which is a bulk modulus of 102 GPa. Each 1% of volume changes a by 0.33% and c by 0.34%.", "The r²SCAN gap changes by +17 meV when squeezed and by −17 meV when stretched, so dE/d ln V is −0.86 eV and dE/dP is 8.4 meV per GPa.", "The gap stays direct, so the least direct gap has nearly the same slope.", "A slope of under 1 eV in the volume is within the method's error, so even its sign is unsure."]}, "run_times": {"this_property": ["r²SCAN relaxation in a fixed cell, 5 runs (22 atoms, 128 k-points): from 7 s (1 step) to 19 s (4 steps) on 16 vCPUs (AMD EPYC), summing to 68 s.", "r²SCAN single point with band energies, 3 runs (22 atoms, 32 k-points, bands at 24 k-points): 21 to 22 s each on 4 vCPUs (AMD EPYC), summing to 64 s.", "Together these used 22 vCPU-minutes."]}}